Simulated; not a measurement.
{"formula": "La4IrAu2", "space_group": "C2/m", "property": "relaxed structure and formation energy", "method": {"name": "r²SCAN", "program": "dft", "known_error": "On alloys and other crystals with few anions or none in our tests, it missed measured formation enthalpies by 0.05 eV per atom and volumes by 1.5% on average. Its competing phases and elements may have used any of our builds. Put on one zero, their energies agreed within 0.13 meV per atom in nine of ten, but about one magnetic run in fifty ended in another state."}, "notes": ["A learned potential took the relaxation's first steps, and DFT finished it. No distortion of lower symmetry was looked for, except any that an order of spins or orbitals brings, so the crystal may be unstable against one.", "The values with spin–orbit coupling rest on a further run, with no atom moved and the spins started along c. All the others leave it out.", "The hull is built from a list of measured and predicted phases of these elements, in the same method. Most of those were relaxed by a learned potential and then loosely by DFT, which in a few left the potential's cell as it was.", "In our tests the cohesive energies of 22 transition metals missed by 0.4 eV per atom on average, and a compound carries its elements' errors in proportion.", "The states at the Fermi level are averaged over about 0.1 eV.", "A label such as La1 counts that element's sites, in the structure's order.", "The formation energy is relative to double hcp La, fcc Ir and fcc Au.", "Our list of phases has no other structure of this formula, so none was compared."], "caution": "Some of these results are doubtful; see the notes after them.", "values": {"formation_energy_eV_per_atom": -0.754, "energy_above_hull_meV_per_atom": 60, "cohesive_energy_eV_per_atom": 5.0, "band_gap_eV": 0.0, "states_at_fermi_level_per_eV_per_atom": 0.88, "unenhanced_sommerfeld_coefficient_mJ_per_K2_per_mol_of_atoms": 2.08, "density_g_per_cm3": 8.86, "volume_Å3_per_atom": 30.57, "magnetic_order": "ferromagnetic", "kind_of_order_is_decided_in_this_method": false, "net_moment_μB_per_formula_unit": 0.79, "formation_energy_with_spin_orbit_eV_per_atom": -0.757, "band_gap_with_spin_orbit_eV": 0.0, "states_at_fermi_level_with_spin_orbit_per_eV_per_atom": 0.91, "dimensions_of_bonding": 3, "is_polar": false, "nearest_neighbours_Å": {"La–Ir": 2.8, "Au–Au": 3.05}, "neighbours": {"La1": "1 Ir at 2.80 Å, 4 Au (2 at 3.10, 1 at 3.37 and 1 at 3.38 Å) and 9 La at 3.96 to 4.22 Å", "La2": "2 Ir at 2.96 Å, 3 Au (2 at 3.15 and 1 at 3.25 Å) and 8 La at 3.74 to 4.22 Å", "Ir": "6 La (2 at 2.80 and 4 at 2.96 Å) [octahedron, angles 78 to 102°]", "Au": "2 Au at 3.05 Å and 7 La at 3.10 to 3.38 Å"}, "shortest_distances_of_other_pairs_Å": {"Ir–Au": 3.71}, "lowest_mixture_of_other_formulas": [{"formula": "La5IrAu2", "space_group": "Pnma", "share_of_atoms": 0.381, "formation_energy_eV_per_atom": -0.747, "structure_is_by_analogy": true}, {"formula": "La4Ir2Au", "space_group": "Pnma", "share_of_atoms": 0.333, "formation_energy_eV_per_atom": -0.819, "structure_is_by_analogy": true}, {"formula": "LaAu", "space_group": "Cmcm", "share_of_atoms": 0.286, "formation_energy_eV_per_atom": -0.9, "structure_is_from": "the Materials Project"}], "energy_above_that_mixture_meV_per_atom": 60}, "structure": {"cell": {"a": 14.771, "b": 4.589, "c": 6.412, "beta": 100.04}, "sites": [["La", "4i", 0.1575, 0, 0.3136], ["La", "4i", 0.4178, 0, 0.1911], ["Ir", "2a", 0, 0, 0], ["Au", "4i", 0.2302, 0, 0.8415]], "relaxed_in": "r²SCAN", "before_relaxation": {"source": "a calculated one from the Alexandria database", "space_group": "C2/m", "cell": {"a": 14.829, "b": 4.616, "c": 6.337, "beta": 98.83}, "sites": [["La", "4i", 0.1551, 0, 0.3166], ["La", "4i", 0.4172, 0, 0.1909], ["Ir", "2a", 0, 0, 0], ["Au", "4i", 0.2306, 0, 0.8368]]}}, "notes_on_the_results": {"notes": ["The magnetic order is undecided, since the lowest states are too close to rank with confidence. DFT often gives a metal weak moments that the real one lacks, so this one's may not be real."]}, "run_times": {"relaxation_and_ground_state": ["The learned potential PET-MAD, first guess at the structure, which DFT may not use (7 atoms): 11 s on 4 vCPUs (Intel Xeon).", "r²SCAN single point, 7 runs (7 atoms): from 16 s (160 k-points, light settings) to 83 s (160 k-points, spin-polarised, light settings) on 4 vCPUs (Intel Xeon), summing to 5.2 min.", "r²SCAN single point, 4 runs: from 11 s (7 atoms, 480 k-points) to 36 s (7 atoms, 480 k-points, spin-polarised) on 16 vCPUs (AMD EPYC), summing to 1.8 min.", "r²SCAN relaxation, 2 runs (7 atoms, 192 k-points): 12 s (6 steps) and 33 s (spin-polarised, 7 steps) on 16 vCPUs (AMD EPYC).", "r²SCAN single point with band energies (7 atoms, 480 k-points, bands at 315 k-points, spin-polarised): 55 s on 16 vCPUs (AMD EPYC).", "r²SCAN single point with density of states (7 atoms, 100 k-points, 800-point k-mesh for the density of states, spin-polarised): 20 s on 16 vCPUs (AMD EPYC).", "r²SCAN+SOC single point with density of states (7 atoms, 100 k-points, 800-point k-mesh for the density of states): 92 s on 16 vCPUs (AMD EPYC).", "Together these used 1.8 vCPU-hours."]}}